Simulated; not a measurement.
{"formula": "Ta2AlC", "space_group": "P6_3/mmc", "property": "relaxed structure and ground state", "method": {"name": "vdW-DF3-opt2", "program": "VASP 6.6.1", "in_general": "The crystal is relaxed with density functional theory in VASP, a plane-wave PAW code, using vdW-DF3-opt2, a nonlocal van der Waals functional, with spin. DFT starts from a learned potential's guess (PET-MAD or PET-OMat) where that lies near the starting structure, and from the starting structure too where the guess goes far. A few collinear magnetic orders are tried wherever a moment survives, and the relaxation keeps the starting symmetry unless such an order lowers it. All this is at 0 K, for perfectly ordered crystals, without zero-point energy, spin–orbit coupling or a Hubbard U. VASP gives the energies, forces and stresses, and our own optimiser moves the atoms and the cell, with the stress corrected for the finite cutoff."}, "values": {"volume_Å3_per_atom": 14.26, "density_g_per_cm3": 11.67, "formation_energy_eV_per_atom": -0.565, "band_gap_eV": 0.0, "magnetic_order": "none"}, "structure": {"cell": {"a": 3.081, "c": 13.882}, "sites": [["Ta", "4f", "1/3", "2/3", 0.5903], ["Al", "2c", "1/3", "2/3", 0.25], ["C", "2a", 0, 0, 0]], "relaxed_in": "vdW-DF3-opt2", "starting_structure": "a calculated one from the Materials Project", "before_relaxation": {"space_group": "P6_3/mmc", "cell": {"a": 3.08, "c": 13.933}, "sites": [["Ta", "4f", "1/3", "2/3", 0.5899], ["Al", "2c", "1/3", "2/3", 0.25], ["C", "2a", 0, 0, 0]]}}, "notes_on_the_results": {"notes": ["Relaxed Ta₂AlC: space group P6_3/mmc, 8 atoms in the primitive cell, 14.26 Å³ per atom, 11.67 g/cm³", "Neighbours: Ta has 3 C at 2.18 Å, 3 Al at 2.84 Å and 9 Ta (3 at 3.07 and 6 at 3.08 Å). Al has 6 Ta at 2.84 Å and 6 Al at 3.08 Å [anticuboctahedron]. C has 6 Ta at 2.18 Å [CTa₆ octahedron].", "Formation energy: −0.565 eV per atom, from bcc Ta (space group Im-3m), fcc Al (space group Fm-3m) and graphite (space group P6_3/mmc).", "Magnetism: no moments. No lower state came from starting with parallel spins.", "Band gap (vdW-DF3-opt2): none, so it is a metal. The density of states at the Fermi level, averaged over about 0.1 eV, is 0.35 per eV per atom."]}, "run_times": {"this_calculation": ["VASP, vdW-DF3-opt2 single point, 4 runs (8 atoms): from 31 s (507 k-points) to 79 s (72 k-points, spin-polarised, light settings) on 16 vCPUs (AMD EPYC), summing to 3.4 min.", "The learned potential PET-OMat, finite-difference Hessian to precondition DFT's relaxation, 2 runs (8 atoms): 9 to 10 s each on 4 vCPUs.", "VASP, vdW-DF3-opt2 relaxation, 2 runs (8 atoms, 4 steps): 91 s (300 k-points) and 1.8 min (507 k-points) on 16 vCPUs (AMD EPYC).", "VASP, vdW-DF3-opt2 single point with band energies (8 atoms, 507 k-points, bands at 114 k-points): 59 s on 16 vCPUs (AMD EPYC).", "Together these used 2.1 vCPU-hours."]}}